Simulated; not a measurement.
{"formula": "AgInTe2", "space_group": "I-42d", "property": "point defect", "of": {"defect": "N on Te's site"}, "method": {"name": "HSE06 supercell at one k-point, with the atoms held where r²SCAN+rVV10 left them after a search in PBEsol, and corrected for its size", "program": "VASP 6.6.1, with our DFT code for the band gap and the permittivities, and pydefect 0.10.1 for the correction", "known_error": "Only two deep acceptors' levels were checked, which were 0.06 and 0.13 eV deeper than measured."}, "notes": ["Charges from +1 to −1 were calculated, in a supercell of 48 atoms whose images lie 12.1 Å apart. There, at one mean-value k-point, away from Γ, VASP relaxed eight defect structures with PBEsol, and then, with r²SCAN+rVV10, the best at each charge that the defect held. A relaxation stops, often at its first step in the second functional, once it is predicted to gain under 4 meV more in the first or 8 meV in the second, and that gain is counted. One that runs out of steps may have up to 50 meV left. The size correction (after Kumagai and Oba) uses a static permittivity of 11.9 to 12.6 by axis.", "Only the nearest neighbours are listed, so longer bonds may be left out.", "A shallow level's depth isn't the hybrid's own, since the model takes its mass and permittivity from the study in r²SCAN.", "The remaining notes are on the crystal's structure and ground state.", "r²SCAN+rVV10 puts Cu's and Ag's filled d levels too high, so such a compound's gap is typically 0.6 to 1.1 eV too narrow, and can close.", "With spin–orbit coupling a gap in r²SCAN+rVV10 is usually too narrow, so it needn't be nearer the real one than the gap without."], "caution": "Some of these results are doubtful; see the notes after them.", "values": {"host_band_gap_eV": 0.99, "stable_charges": [0, -1], "transition_levels": [{"charges": "0/-1", "above_valence_band_eV": 0.03, "below_conduction_band_eV": 0.96, "kind": "shallow acceptor"}]}, "structure": {"cell": {"a": 6.476, "c": 12.758}, "sites": [["Ag", "4a", 0, 0, 0], ["In", "4b", 0, 0, 0.5], ["Te", "8d", 0.2457, 0.25, 0.125]], "relaxed_in": "r²SCAN+rVV10", "starting_structure": "a measured one from the Crystallography Open Database"}, "ground_state": {"method": "r²SCAN+rVV10", "program": "our DFT code", "energy_above_hull_meV_per_atom": 0, "magnetic_order": "none"}, "notes_on_the_results": {"notes": ["VASP then ran HSE06 on two of the defect's structures and on the perfect cell, with the atoms held. Those are the states that were stable in r²SCAN or might become so, and the hybrid hasn't tested any other charge. The valence-band top is the perfect cell's highest level, moved by r²SCAN's step from its k-point to the true top, and the gap of 1.0 eV is HSE06's by our DFT code. These values leave out spin–orbit coupling, which narrows the ground state's gap by 0.19 eV.", "As the Fermi level rises through the gap, the defect's charge goes from 0 to −1. (0/−1) is shallow: no deeper state of its hole was found, and a hydrogen-like model with a calculated band mass of 0.3 free-electron masses binds it by roughly 0.028 eV. No positive state was found to be stable in the gap.", "Counting from the valence-band top, the study from r²SCAN+rVV10's energies, in the same gap, has (0/−1) shallow, about 0.028 eV from the valence-band top by a hydrogen-like model.", "At a charge of −1, it has 2 In at 2.12 Å and 2 Ag at 2.23 Å, where Te had 2 Ag at 2.77 Å and 2 In at 2.81 Å, and lies 0.3 Å off the site, and 2 Ag atoms have moved 0.7 Å towards the defect's site.", "In HSE06 some of the charge is in a band at a charge of 0, so that state is left out.", "These further numbers aren't settled. A state at a charge of 0 isn't counted, since some of the charge is in a band. If it is counted, then by HSE06's own states, at 0 and −1, (0/−1) lies 0.07 eV inside the valence band. The energy of so spread a hole depends on the cell. At its one k-point, the perfect crystal's highest filled level lies 0.20 eV below the valence-band top, and the hole gains up to 0.08 eV by exchange with itself."]}, "run_times": {"this_property": ["Our DFT code, r²SCAN single point, 2 runs (8 atoms): 7 s (32 k-points) and 9 s (147 k-points) on 4 vCPUs (Intel Xeon 6975P-C).", "Our DFT code, r²SCAN single point with band energies, 3 runs (8 atoms): from 8 s (5×5×5 k-mesh, bands at 3 k-points) to 17 s (5×5×5 k-mesh, bands at 61 k-points) on 4 vCPUs, summing to 37 s.", "Our DFT code, HSE06 single point, 2 runs (8 atoms, 75 k-points): 43 to 45 s each on 16 vCPUs (AMD EPYC).", "Our DFT code, r²SCAN DFPT Γ-point phonons, permittivity and Born charges with their ground state (8 atoms, 147 k-points, 147-point k-mesh for the density and further k-points of its own for the field's response): 68 s on 16 vCPUs (AMD EPYC).", "pydefect, finite-size charge corrections, 8 runs: 2 to 3 s each on 4 vCPUs (AMD EPYC), summing to 18 s.", "Its runs, timed or not, include those on the perfect crystal, and the semilocal search for the defect's structures."]}}